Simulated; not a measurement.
{"formula": "Na2InBS4", "space_group": "I-4", "property": "spin–orbit splittings at the band edges", "method": {"name": "r²SCAN with spin–orbit coupling", "program": "dft", "known_error": "In our tests on 11 semiconductors with no atom heavier than tellurium, r²SCAN's split-off energies were typically 5% under the measured ones (in Carrier and Wei, arXiv:cond-mat/0403409), while its gaps are usually too narrow, and its spin splittings have had only one test against measurement (Sakano et al., arXiv:1205.3005)."}, "notes": ["The bands, and so the gap, were made self-consistent with spin–orbit coupling, with no atom moved.", "The remaining notes are on the crystal's structure and ground state.", "The gap in r²SCAN is typically 20 to 30% too narrow, by our tests."], "structure": {"cell": {"a": 6.237, "c": 8.84}, "sites": [["Na", "2a", 0, 0, 0], ["Na", "2c", 0, 0.5, 0.25], ["In", "2b", 0, 0, 0.5], ["B", "2d", 0, 0.5, 0.75], ["S", "8g", 0.1755, 0.2976, 0.6376]], "relaxed_in": "r²SCAN", "starting_structure": "a calculated one from the Alexandria database"}, "values": {"r²SCAN_gap_without_the_coupling_eV": 3.08, "r²SCAN_gap_with_the_coupling_eV": 3.08, "valence_top_at": "Γ", "conduction_bottom_at": "Γ", "valence_spin_splitting_meV": 0, "valence_spin_splitting_coefficient_α_eV_Å": "under 0.05", "conduction_spin_splitting_meV": 0, "conduction_spin_splitting_coefficient_α_eV_Å": "under 0.05"}, "ground_state": {"method": "r²SCAN", "program": "dft", "energy_above_hull_meV_per_atom": 73, "magnetic_order": "none"}, "notes_on_the_results": {"notes": ["Without the coupling, neither edge is a threefold level that lies clear of the other bands, so no split-off energy is given.", "Spins at the valence edge: the band's two branches lie within 1 meV of each other. Near Γ they have no splitting that is linear in k, or one with a coefficient under 0.05 eV Å. The fit gives about 0.028, which is too small to be resolved here.", "Spins at the conduction edge: the band's two branches lie within 1 meV of each other. Near Γ they have no splitting that is linear in k, or one with a coefficient under 0.05 eV Å. The fit gives about 0.008, which is too small to be resolved here."]}, "run_times": {"this_property": ["r²SCAN+SOC single point with band energies (8 atoms, 4×4×4 k-mesh, with a search for the band edges over many further k-points): 20 s on 16 vCPUs (Intel Xeon)."]}}